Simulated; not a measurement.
{"formula": "K2MgZnF6", "space_group": "P4/mmm", "property": "relaxed structure and formation energy", "method": {"name": "r²SCAN", "program": "dft", "known_error": "On oxides and halides in our tests, it missed measured formation enthalpies by 0.07 eV per atom and volumes by 1% on average. Its competing phases and elements may have used any of our builds. Put on one zero, their energies agreed within 0.13 meV per atom in nine of ten, but about one magnetic run in fifty ended in another state."}, "notes": ["A learned potential took the relaxation's first steps, and DFT finished it. No distortion of lower symmetry was looked for, except any that an order of spins or orbitals brings, so the crystal may be unstable against one.", "The hull is built from a list of measured and predicted phases of these elements, in the same method. Most of those were relaxed by a learned potential and then loosely by DFT, which in a few left the potential's cell as it was.", "A label such as F1 counts that element's sites, in the structure's order.", "The formation energy is relative to bcc K, hcp Mg, hcp Zn and F₂ molecules.", "Our list of phases has no other structure of this formula, so none was compared.", "The gap of a halide in r²SCAN is typically 25 to 35% too narrow, by our tests."], "structure": {"cell": {"a": 5.677, "c": 4.013}, "sites": [["K", "2e", 0, 0.5, 0.5], ["Mg", "1a", 0, 0, 0], ["Zn", "1c", 0.5, 0.5, 0], ["F", "1b", 0, 0, 0.5], ["F", "1d", 0.5, 0.5, 0.5], ["F", "4j", 0.2469, 0.2469, 0]], "relaxed_in": "r²SCAN", "before_relaxation": {"source": "a calculated one, made by putting other elements into a structure from the Materials Project or the Crystallography Open Database and relaxing it with the learned potential PET-OMat", "space_group": "P4/mmm", "cell": {"a": 5.789, "c": 4.091}, "sites": [["K", "2e", 0, 0.5, 0.5], ["Mg", "1a", 0, 0, 0], ["Zn", "1c", 0.5, 0.5, 0], ["F", "1b", 0, 0, 0.5], ["F", "1d", 0.5, 0.5, 0.5], ["F", "4j", 0.2466, 0.2466, 0]]}}, "values": {"formation_energy_eV_per_atom": -3.205, "energy_above_hull_meV_per_atom": 1, "cohesive_energy_eV_per_atom": 4.22, "band_gap_eV": 5.94, "gap_is_direct": false, "least_direct_gap_eV": 6.49, "density_g_per_cm3": 3.62, "volume_Å3_per_atom": 12.94, "magnetic_order": "none", "dimensions_of_bonding": 3, "is_polar": false, "nearest_neighbours_Å": {"Mg–F": 1.98, "Zn–F": 2.01, "K–F": 2.84}, "neighbours": {"K": "12 F at 2.84 Å [KF₁₂ cuboctahedron]", "Mg": "6 F (4 at 1.98 and 2 at 2.01 Å) [MgF₆ octahedron]", "Zn": "6 F (2 at 2.01 and 4 at 2.03 Å) [ZnF₆ octahedron]", "F1": "2 Mg at 2.01 Å (180° apart) and 4 K at 2.84 Å", "F2": "2 Zn at 2.01 Å (180° apart) and 4 K at 2.84 Å", "F3": "1 Mg at 1.98 Å, 1 Zn at 2.03 Å and 4 K at 2.84 Å"}, "shortest_distances_of_other_pairs_Å": {"K–Mg": 3.48, "K–Zn": 3.48}, "lowest_mixture_of_other_formulas": [{"formula": "KMgF3", "space_group": "Pm-3m", "share_of_atoms": 0.5, "formation_energy_eV_per_atom": -3.577, "structure_is_from": "the Materials Project"}, {"formula": "KZnF3", "space_group": "Pm-3m", "share_of_atoms": 0.5, "formation_energy_eV_per_atom": -2.836, "structure_is_from": "the Materials Project"}], "energy_above_that_mixture_meV_per_atom": 1}, "notes_on_the_results": {"notes": ["Through its 6 F, Mg shares corners with 2 Mg (Mg–F–Mg 180°) and 4 Zn. Through its 6 F, Zn shares corners with 4 Mg and 2 Zn (Zn–F–Zn 180°). That count leaves out K.", "No moments survive from a start with parallel spins.", "The band gap is indirect, from A to Γ. The least direct gap lies at Γ."]}, "run_times": {"relaxation_and_ground_state": ["r²SCAN single point, 2 runs (10 atoms): 7 s (300 k-points) and 8 s (72 k-points, spin-polarised) on 4 vCPUs (Intel Xeon 6975P-C).", "r²SCAN relaxation (10 atoms, 72 k-points, 5 steps): 6 s on 4 vCPUs (Intel Xeon 6975P-C).", "r²SCAN single point with band energies, 2 runs (10 atoms, 72 k-points): 7 s (bands at 6 k-points) and 8 s (bands at 55 k-points) on 4 vCPUs (Intel Xeon 6975P-C).", "Together these used 2.4 vCPU-minutes."]}}